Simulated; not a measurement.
{"material": "amorphous Zr₀.₈Si₀.₂O₁.₇₁N₀.₁₉ on 4H-SiC", "family": "amorphous insulators on GaN and silicon carbide", "design": {"channel": "4H-SiC", "host": "Zr", "guest": "Si", "share": 0.2, "nitrogen": 0.1}, "what": "one periodic stack of amorphous Zr₀.₈Si₀.₂O₁.₇₁N₀.₁₉ and 4H-SiC(0001), with two interfaces", "formula": "Zr28C120H24N8O70Si127", "method": "Quenched from the melt with the learned potential PET-MAD, and partly relaxed in r²SCAN with the channel's inner planes held. The barriers use this stack's line-up, HSE06 edges for the channel, and dielectric-dependent PBE0 edges for the vibrating glass. The channel is two mirrored halves, whose backs are capped with hydrogen and face each other across a gap.", "check_against_measurements": {"summary": "Barriers for holes were compared with 18 photoemission values from three groups, mostly of simple oxides on GaN. A change of insulator within one group's values was 0.63 eV off, against 1.03 eV for predicting no change, but among the metal oxides alone it was hardly better than predicting no change. Barriers for electrons failed the same check (1.6 eV off, no better than no change), and oxynitrides, the interface's own dipole and the other properties are unchecked.", "properties": {"barrier for holes": {"bar": "missed, with an error in a change of 0.63 eV, where 0.5 was allowed and predicting no change gives 1.03", "least_change_taken_as_resolved": "0.65 eV"}}, "failed": {"barrier for electrons": "an error in a change of 1.63 eV, against a bar of 0.50 and 1.60 for predicting no change"}}, "known_limit": "Against 12 measured cases on GaN and SiC, ten of this method's conduction edges were within about 0.8 eV, as often high as low. MgO's was about 3 eV too low, and that of an oxide of Al and Ti 1.5 eV too high. So a change in the barrier for electrons between insulators was no better than predicting none.", "caveats": ["By our own rule, a cell is partly crystallised if its cations' strongest Bragg peak is over half a perfect crystal's. Glassy ones have 0.15 to 0.4 of it, and some lie between.", "The hybrid's gaps of these glasses can miss those of real films by about 2 eV either way. Silica's is 9.9 eV against a measured 8.9 (Afanas'ev and Stesmans, 2000), and MgO's barriers on GaN are 2.3 eV for holes and 0.1 for electrons, against a measured 1.2 and 2.8 (Supardan and colleagues, 2019)."], "quench_ps": 13.8, "partly_crystallised": false, "strongest_bragg_peak_of_the_cations": 0.285, "barriers_ev": {"electrons": 0.413, "holes": 1.635}, "r2scan_gap_at_one_k_point_ev": 2.587, "largest_force_left_ev_angstrom": 0.054, "structure_from_learned_potential": {"lattice_angstrom": [[9.228, 5.328, 0.0], [-9.228, 5.328, 0.0], [0.0, 0.0, 44.667]], "sites_fractional": [["Si", 0.9931, 0.4961, 0.616], ["Si", 0.165, 0.8339, 0.6136], ["Si", 0.9951, 0.998, 0.6145], ["Si", 0.161, 0.3308, 0.6153], ["Si", 0.3301, 0.6669, 0.6144], ["Si", 0.3345, 0.1683, 0.6144], ["Si", 0.4998, 0.5002, 0.6149], ["Si", 0.6635, 0.8365, 0.6134], ["Si", 0.4988, 0.0039, 0.6136], ["Si", 0.6664, 0.3324, 0.613], ["Si", 0.8323, 0.6689, 0.6122], ["Si", 0.8297, 0.1642, 0.6133], ["C", 0.162, 0.6641, 0.6007], ["C", 0.3319, 0.0015, 0.5995], ["C", 0.1648, 0.1663, 0.6014], ["C", 0.3305, 0.4983, 0.6013], ["C", 0.4961, 0.8342, 0.6002], ["C", 0.4992, 0.3341, 0.5998], ["C", 0.663, 0.6678, 0.5997], ["C", 0.8314, 0.9993, 0.599], ["C", 0.6656, 0.1667, 0.5989], ["C", 0.8319, 0.5003, 0.5998], ["C", 0.9999, 0.8353, 0.5993], ["C", 0.9977, 0.3327, 0.6003], ["Si", 0.1655, 0.6658, 0.5579], ["Si", 0.3332, 0.0005, 0.5573], ["Si", 0.1662, 0.1667, 0.5579], ["Si", 0.3326, 0.4994, 0.558], ["Si", 0.4992, 0.8334, 0.5575], ["Si", 0.4998, 0.3334, 0.5574], ["Si", 0.6656, 0.6667, 0.5573], ["Si", 0.8331, 0.9997, 0.5571], ["Si", 0.6664, 0.1666, 0.557], ["Si", 0.8335, 0.4999, 0.5574], ["Si", 0.0002, 0.8341, 0.5572], ["Si", 0.9999, 0.3335, 0.5577], ["C", 0.1667, 0.5, 0.5432], ["C", 0.3333, 0.8333, 0.5432], ["C", 0.1667, 1.0, 0.5432], ["C", 0.3333, 0.3333, 0.5432], ["C", 0.5, 0.6667, 0.5432], ["C", 0.5, 0.1667, 0.5432], ["C", 0.6667, 0.5, 0.5432], ["C", 0.8333, 0.8333, 0.5432], ["C", 0.6667, 1.0, 0.5432], ["C", 0.8333, 0.3333, 0.5432], ["C", 0.0, 0.6667, 0.5432], ["C", 0.0, 0.1667, 0.5432], ["Si", 0.1667, 0.5, 0.5008], ["Si", 0.3333, 0.8333, 0.5008], ["Si", 0.1667, 1.0, 0.5008], ["Si", 0.3333, 0.3333, 0.5008], ["Si", 0.5, 0.6667, 0.5008], ["Si", 0.5, 0.1667, 0.5008], ["Si", 0.6667, 0.5, 0.5008], ["Si", 0.8333, 0.8333, 0.5008], ["Si", 0.6667, 1.0, 0.5008], ["Si", 0.8333, 0.3333, 0.5008], ["Si", 0.0, 0.6667, 0.5008], ["Si", 0.0, 0.1667, 0.5008], ["C", 0.1667, 0.6667, 0.4867], ["C", 0.3333, 0.0, 0.4867], ["C", 0.1667, 0.1667, 0.4867], ["C", 0.3333, 0.5, 0.4867], ["C", 0.5, 0.8333, 0.4867], ["C", 0.5, 0.3333, 0.4867], ["C", 0.6667, 0.6667, 0.4867], ["C", 0.8333, 0.0, 0.4867], ["C", 0.6667, 0.1667, 0.4867], ["C", 0.8333, 0.5, 0.4867], ["C", 0.0, 0.8333, 0.4867], ["C", 0.0, 0.3333, 0.4867], ["Si", 0.1667, 0.6667, 0.4444], ["Si", 0.3333, 0.0, 0.4444], ["Si", 0.1667, 0.1667, 0.4444], ["Si", 0.3333, 0.5, 0.4444], ["Si", 0.5, 0.8333, 0.4444], ["Si", 0.5, 0.3333, 0.4444], ["Si", 0.6667, 0.6667, 0.4444], ["Si", 0.8333, 0.0, 0.4444], ["Si", 0.6667, 0.1667, 0.4444], ["Si", 0.8333, 0.5, 0.4444], ["Si", 0.0, 0.8333, 0.4444], ["Si", 0.0, 0.3333, 0.4444], ["C", 1.0, 0.5, 0.4304], ["C", 0.1667, 0.8333, 0.4304], ["C", 0.0, 0.0, 0.4304], ["C", 0.1667, 0.3333, 0.4304], ["C", 0.3333, 0.6667, 0.4304], ["C", 0.3333, 0.1667, 0.4304], ["C", 0.5, 0.5, 0.4304], ["C", 0.6667, 0.8333, 0.4304], ["C", 0.5, 1.0, 0.4304], ["C", 0.6667, 0.3333, 0.4304], ["C", 0.8333, 0.6667, 0.4304], ["C", 0.8333, 0.1667, 0.4304], ["Si", 1.0, 0.5, 0.388], ["Si", 0.1667, 0.8333, 0.388], ["Si", 0.0, 0.0, 0.388], ["Si", 0.1667, 0.3333, 0.388], ["Si", 0.3333, 0.6667, 0.388], ["Si", 0.3333, 0.1667, 0.388], ["Si", 0.5, 0.5, 0.388], ["Si", 0.6667, 0.8333, 0.388], ["Si", 0.5, 1.0, 0.388], ["Si", 0.6667, 0.3333, 0.388], ["Si", 0.8333, 0.6667, 0.388], ["Si", 0.8333, 0.1667, 0.388], ["C", 0.1667, 0.6667, 0.3739], ["C", 0.3333, 0.0, 0.3739], ["C", 0.1667, 0.1667, 0.3739], ["C", 0.3333, 0.5, 0.3739], ["C", 0.5, 0.8333, 0.3739], ["C", 0.5, 0.3333, 0.3739], ["C", 0.6667, 0.6667, 0.3739], ["C", 0.8333, 0.0, 0.3739], ["C", 0.6667, 0.1667, 0.3739], ["C", 0.8333, 0.5, 0.3739], ["C", 0.0, 0.8333, 0.3739], ["C", 0.0, 0.3333, 0.3739], ["H", 0.1667, 0.6667, 0.35], ["H", 0.3333, 0.0, 0.35], ["H", 0.1667, 0.1667, 0.35], ["H", 0.3333, 0.5, 0.35], ["H", 0.5, 0.8333, 0.35], ["H", 0.5, 0.3333, 0.35], ["H", 0.6667, 0.6667, 0.35], ["H", 0.8333, 0.0, 0.35], ["H", 0.6667, 0.1667, 0.35], ["H", 0.8333, 0.5, 0.35], ["H", 0.0, 0.8333, 0.35], ["H", 0.0, 0.3333, 0.35], ["Si", 0.0037, 0.5058, 0.0012], ["Si", 0.1726, 0.8387, 0.0005], ["Si", 0.0041, 0.0051, 0.0009], ["Si", 0.1703, 0.3358, 0.9997], ["Si", 0.3357, 0.6709, 0.0003], ["Si", 0.335, 0.1692, 0.9997], ["Si", 0.5059, 0.5038, 0.9985], ["Si", 0.6711, 0.8338, 0.9978], ["Si", 0.5028, 0.005, 0.9983], ["Si", 0.6704, 0.3352, 0.9993], ["Si", 0.8376, 0.6695, 0.0004], ["Si", 0.8384, 0.1691, 0.9999], ["C", 0.1704, 0.6706, 0.015], ["C", 0.3379, 0.0038, 0.0141], ["C", 0.1698, 0.17, 0.0148], ["C", 0.3376, 0.5027, 0.0133], ["C", 0.5052, 0.8378, 0.0123], ["C", 0.5031, 0.3363, 0.0131], ["C", 0.6709, 0.6691, 0.0133], ["C", 0.8343, 0.0011, 0.0137], ["C", 0.6708, 0.1679, 0.0133], ["C", 0.8353, 0.5029, 0.0144], ["C", 0.0028, 0.8367, 0.0139], ["C", 0.0026, 0.3367, 0.0136], ["Si", 0.1675, 0.6674, 0.0567], ["Si", 0.3343, 0.0005, 0.0562], ["Si", 0.1674, 0.1673, 0.0565], ["Si", 0.334, 0.5, 0.0559], ["Si", 0.5012, 0.8345, 0.0556], ["Si", 0.5004, 0.334, 0.0558], ["Si", 0.6673, 0.667, 0.056], ["Si", 0.8328, 0.9999, 0.0562], ["Si", 0.6673, 0.1665, 0.0559], ["Si", 0.8333, 0.5005, 0.0565], ["Si", 0.0004, 0.8339, 0.0564], ["Si", 0.0003, 0.3338, 0.0563], ["C", 0.1667, 0.5, 0.0703], ["C", 0.3333, 0.8333, 0.0703], ["C", 0.1667, 1.0, 0.0703], ["C", 0.3333, 0.3333, 0.0703], ["C", 0.5, 0.6667, 0.0703], ["C", 0.5, 0.1667, 0.0703], ["C", 0.6667, 0.5, 0.0703], ["C", 0.8333, 0.8333, 0.0703], ["C", 0.6667, 1.0, 0.0703], ["C", 0.8333, 0.3333, 0.0703], ["C", 0.0, 0.6667, 0.0703], ["C", 0.0, 0.1667, 0.0703], ["Si", 0.1667, 0.5, 0.1127], ["Si", 0.3333, 0.8333, 0.1127], ["Si", 0.1667, 1.0, 0.1127], ["Si", 0.3333, 0.3333, 0.1127], ["Si", 0.5, 0.6667, 0.1127], ["Si", 0.5, 0.1667, 0.1127], ["Si", 0.6667, 0.5, 0.1127], ["Si", 0.8333, 0.8333, 0.1127], ["Si", 0.6667, 1.0, 0.1127], ["Si", 0.8333, 0.3333, 0.1127], ["Si", 0.0, 0.6667, 0.1127], ["Si", 0.0, 0.1667, 0.1127], ["C", 0.1667, 0.6667, 0.1269], ["C", 0.3333, 0.0, 0.1269], ["C", 0.1667, 0.1667, 0.1269], ["C", 0.3333, 0.5, 0.1269], ["C", 0.5, 0.8333, 0.1269], ["C", 0.5, 0.3333, 0.1269], ["C", 0.6667, 0.6667, 0.1269], ["C", 0.8333, 0.0, 0.1269], ["C", 0.6667, 0.1667, 0.1269], ["C", 0.8333, 0.5, 0.1269], ["C", 0.0, 0.8333, 0.1269], ["C", 0.0, 0.3333, 0.1269], ["Si", 0.1667, 0.6667, 0.1691], ["Si", 0.3333, 0.0, 0.1691], ["Si", 0.1667, 0.1667, 0.1691], ["Si", 0.3333, 0.5, 0.1691], ["Si", 0.5, 0.8333, 0.1691], ["Si", 0.5, 0.3333, 0.1691], ["Si", 0.6667, 0.6667, 0.1691], ["Si", 0.8333, 0.0, 0.1691], ["Si", 0.6667, 0.1667, 0.1691], ["Si", 0.8333, 0.5, 0.1691], ["Si", 0.0, 0.8333, 0.1691], ["Si", 0.0, 0.3333, 0.1691], ["C", 1.0, 0.5, 0.1831], ["C", 0.1667, 0.8333, 0.1831], ["C", 0.0, 0.0, 0.1831], ["C", 0.1667, 0.3333, 0.1831], ["C", 0.3333, 0.6667, 0.1831], ["C", 0.3333, 0.1667, 0.1831], ["C", 0.5, 0.5, 0.1831], ["C", 0.6667, 0.8333, 0.1831], ["C", 0.5, 1.0, 0.1831], ["C", 0.6667, 0.3333, 0.1831], ["C", 0.8333, 0.6667, 0.1831], ["C", 0.8333, 0.1667, 0.1831], ["Si", 1.0, 0.5, 0.2255], ["Si", 0.1667, 0.8333, 0.2255], ["Si", 0.0, 0.0, 0.2255], ["Si", 0.1667, 0.3333, 0.2255], ["Si", 0.3333, 0.6667, 0.2255], ["Si", 0.3333, 0.1667, 0.2255], ["Si", 0.5, 0.5, 0.2255], ["Si", 0.6667, 0.8333, 0.2255], ["Si", 0.5, 1.0, 0.2255], ["Si", 0.6667, 0.3333, 0.2255], ["Si", 0.8333, 0.6667, 0.2255], ["Si", 0.8333, 0.1667, 0.2255], ["C", 0.1667, 0.6667, 0.2396], ["C", 0.3333, 0.0, 0.2396], ["C", 0.1667, 0.1667, 0.2396], ["C", 0.3333, 0.5, 0.2396], ["C", 0.5, 0.8333, 0.2396], ["C", 0.5, 0.3333, 0.2396], ["C", 0.6667, 0.6667, 0.2396], ["C", 0.8333, 0.0, 0.2396], ["C", 0.6667, 0.1667, 0.2396], ["C", 0.8333, 0.5, 0.2396], ["C", 0.0, 0.8333, 0.2396], ["C", 0.0, 0.3333, 0.2396], ["H", 0.1667, 0.6667, 0.2636], ["H", 0.3333, 0.0, 0.2636], ["H", 0.1667, 0.1667, 0.2636], ["H", 0.3333, 0.5, 0.2636], ["H", 0.5, 0.8333, 0.2636], ["H", 0.5, 0.3333, 0.2636], ["H", 0.6667, 0.6667, 0.2636], ["H", 0.8333, 0.0, 0.2636], ["H", 0.6667, 0.1667, 0.2636], ["H", 0.8333, 0.5, 0.2636], ["H", 0.0, 0.8333, 0.2636], ["H", 0.0, 0.3333, 0.2636], ["N", 0.0251, 0.4051, 0.774], ["O", 0.0084, 0.6634, 0.9151], ["O", 0.3588, 0.4783, 0.7729], ["O", 0.7247, 0.1536, 0.7909], ["O", 0.2115, 0.8598, 0.7204], ["O", 0.7576, 0.5608, 0.8886], ["Zr", 0.1508, 0.2909, 0.767], ["O", 0.1395, 0.9344, 0.7946], ["O", 0.669, 0.3298, 0.6497], ["O", 0.6168, 0.8567, 0.7839], ["O", 0.0173, 0.1446, 0.9131], ["O", 0.2118, 0.6995, 0.7882], ["Zr", 0.6987, 0.7053, 0.9274], ["O", 0.6062, 0.7369, 0.7067], ["O", 0.0021, 0.2055, 0.732], ["Si", 0.6662, 0.994, 0.8072], ["Zr", 0.4326, 0.5684, 0.7298], ["O", 0.8567, 0.4849, 0.8159], ["Si", 0.8844, 0.5191, 0.8957], ["Zr", 0.653, 0.301, 0.8078], ["O", 0.5015, 0.0163, 0.6504], ["O", 0.8, 0.0098, 0.8268], ["O", 0.2243, 0.7431, 0.8404], ["Zr", 0.6829, 0.1903, 0.9318], ["O", 0.983, 0.8021, 0.8465], ["Zr", 0.5476, 0.3683, 0.6797], ["O", 0.3212, 0.6576, 0.6513], ["Zr", 0.7428, 0.8827, 0.7424], ["Zr", 0.1776, 0.5147, 0.6785], ["N", 0.9682, 0.6793, 0.7566], ["N", 0.1638, 0.832, 0.9622], ["O", 0.355, 0.3367, 0.8599], ["O", 0.0573, 0.0632, 0.859], ["Zr", 0.0626, 0.8984, 0.7471], ["O", 0.7799, 0.2599, 0.6986], ["Zr", 0.3094, 0.905, 0.8054], ["O", 0.3323, 0.8846, 0.898], ["O", 0.5027, 0.0208, 0.9613], ["Zr", 0.7903, 0.7963, 0.677], ["N", 0.6867, 0.3452, 0.7583], ["O", 0.8183, 0.152, 0.6495], ["O", 0.2512, 0.4108, 0.7075], ["Zr", 0.6731, 0.0459, 0.6826], ["O", 0.6037, 0.4742, 0.8172], ["Si", 0.0147, 0.1711, 0.9485], ["O", 0.1768, 0.848, 0.6501], ["Zr", 0.3172, 0.0117, 0.934], ["O", 0.521, 0.9664, 0.826], ["Zr", 0.1016, 0.5956, 0.7495], ["O", 0.8588, 0.1693, 0.9613], ["Zr", 0.5544, 0.6281, 0.8015], ["O", 0.459, 0.1745, 0.7047], ["O", 0.1472, 0.325, 0.6534], ["O", 0.5002, 0.1621, 0.9103], ["Zr", 0.7998, 0.6046, 0.8421], ["O", 0.8583, 0.6731, 0.9618], ["O", 0.0063, 0.4844, 0.7098], ["Si", 0.0114, 0.0094, 0.8942], ["O", 0.9203, 0.9547, 0.7699], ["O", 0.514, 0.5197, 0.9617], ["Zr", 0.5189, 0.0492, 0.8725], ["O", 0.6647, 0.8487, 0.6504], ["O", 0.6404, 0.6559, 0.7576], ["O", 0.3319, 0.6673, 0.9638], ["O", 0.6928, 0.0414, 0.7344], ["O", 0.003, 0.0263, 0.9644], ["Zr", 0.0776, 0.542, 0.8196], ["Zr", 0.3302, 0.5158, 0.939], ["O", 0.6656, 0.0534, 0.8982], ["O", 0.1418, 0.0404, 0.701], ["O", 0.5075, 0.494, 0.6519], ["O", 0.855, 0.8646, 0.9022], ["O", 0.124, 0.1819, 0.8058], ["O", 0.3264, 0.1568, 0.9635], ["O", 0.1408, 0.9747, 0.9047], ["Zr", 0.1469, 0.8063, 0.874], ["O", 0.2274, 0.5063, 0.9024], ["Si", 0.3641, 0.8616, 0.7307], ["O", 0.8726, 0.8034, 0.7204], ["Si", 0.0171, 0.6794, 0.9514], ["N", 0.3198, 0.685, 0.731], ["O", 0.9813, 0.5667, 0.865], ["Zr", 0.3071, 0.9937, 0.6794], ["N", 0.9861, 0.4822, 0.6547], ["O", 0.3479, 0.1738, 0.6517], ["O", 0.4278, 0.1832, 0.7988], ["O", 0.8352, 0.6858, 0.6482], ["Si", 0.8659, 0.4312, 0.684], ["Zr", 0.9486, 0.9505, 0.8181], ["O", 0.1634, 0.4429, 0.8384], ["O", 0.9811, 0.9938, 0.6515], ["Zr", 0.8235, 0.2527, 0.7477], ["Zr", 0.7592, 0.5592, 0.7398], ["O", 0.8371, 0.9987, 0.6963], ["O", 0.4714, 0.6597, 0.8375], ["N", 0.7632, 0.5037, 0.6961], ["N", 0.16, 0.3265, 0.9611], ["O", 0.2457, 0.1713, 0.7522], ["O", 0.511, 0.6137, 0.9071], ["O", 0.6218, 0.239, 0.8501], ["O", 0.6828, 0.8209, 0.9612], ["O", 0.4057, 0.9705, 0.7601], ["Zr", 0.3339, 0.5101, 0.8659], ["Zr", 0.451, 0.2204, 0.748], ["O", 0.5095, 0.4183, 0.7246], ["O", 0.2977, 0.0073, 0.8481], ["O", 0.0049, 0.5315, 0.9648], ["O", 0.8352, 0.368, 0.9102], ["Zr", 0.0558, 0.1529, 0.689], ["Zr", 0.2778, 0.177, 0.8325], ["O", 0.6805, 0.3289, 0.9636], ["O", 0.4577, 0.9352, 0.7008], ["O", 0.7665, 0.7453, 0.8164]]}, "structure_after_r2scan": {"lattice_angstrom": [[9.228, 5.328, 0.0], [-9.228, 5.328, 0.0], [0.0, 0.0, 44.667]], "sites_fractional": [["Si", 0.9931, 0.4955, 0.616], ["Si", 0.1649, 0.8331, 0.6133], ["Si", 0.9945, 0.9965, 0.6142], ["Si", 0.1603, 0.3298, 0.6153], ["Si", 0.3292, 0.6648, 0.6142], ["Si", 0.3344, 0.1673, 0.6141], ["Si", 0.4992, 0.4987, 0.6146], ["Si", 0.6632, 0.8347, 0.6132], ["Si", 0.4984, 0.0025, 0.6133], ["Si", 0.6667, 0.3319, 0.6127], ["Si", 0.8321, 0.6679, 0.6121], ["Si", 0.8289, 0.1626, 0.6132], ["C", 0.162, 0.6635, 0.6007], ["C", 0.3317, 0.0006, 0.5994], ["C", 0.1645, 0.1653, 0.6015], ["C", 0.3302, 0.4971, 0.6012], ["C", 0.4957, 0.8326, 0.6002], ["C", 0.4993, 0.3331, 0.5997], ["C", 0.6628, 0.6666, 0.5997], ["C", 0.831, 0.9981, 0.5989], ["C", 0.6652, 0.1659, 0.5988], ["C", 0.8319, 0.4999, 0.5997], ["C", 0.9995, 0.834, 0.5992], ["C", 0.9968, 0.3316, 0.6004], ["Si", 0.1653, 0.6656, 0.5578], ["Si", 0.3333, 0.0003, 0.5572], ["Si", 0.1661, 0.1664, 0.5579], ["Si", 0.3325, 0.4991, 0.5579], ["Si", 0.4991, 0.8331, 0.5575], ["Si", 0.4998, 0.3332, 0.5573], ["Si", 0.6656, 0.6665, 0.5573], ["Si", 0.833, 0.9995, 0.5571], ["Si", 0.6664, 0.1664, 0.557], ["Si", 0.8337, 0.4999, 0.5573], ["Si", 0.0001, 0.8338, 0.5571], ["Si", 0.9996, 0.3333, 0.5578], ["C", 0.1667, 0.5, 0.5432], ["C", 0.3333, 0.8333, 0.5432], ["C", 0.1667, 1.0, 0.5432], ["C", 0.3333, 0.3333, 0.5432], ["C", 0.5, 0.6667, 0.5432], ["C", 0.5, 0.1667, 0.5432], ["C", 0.6667, 0.5, 0.5432], ["C", 0.8333, 0.8333, 0.5432], ["C", 0.6667, 1.0, 0.5432], ["C", 0.8333, 0.3333, 0.5432], ["C", 0.0, 0.6667, 0.5432], ["C", 0.0, 0.1667, 0.5432], ["Si", 0.1667, 0.5, 0.5008], ["Si", 0.3333, 0.8333, 0.5008], ["Si", 0.1667, 1.0, 0.5008], ["Si", 0.3333, 0.3333, 0.5008], ["Si", 0.5, 0.6667, 0.5008], ["Si", 0.5, 0.1667, 0.5008], ["Si", 0.6667, 0.5, 0.5008], ["Si", 0.8333, 0.8333, 0.5008], ["Si", 0.6667, 1.0, 0.5008], ["Si", 0.8333, 0.3333, 0.5008], ["Si", 0.0, 0.6667, 0.5008], ["Si", 0.0, 0.1667, 0.5008], ["C", 0.1667, 0.6667, 0.4867], ["C", 0.3333, 0.0, 0.4867], ["C", 0.1667, 0.1667, 0.4867], ["C", 0.3333, 0.5, 0.4867], ["C", 0.5, 0.8333, 0.4867], ["C", 0.5, 0.3333, 0.4867], ["C", 0.6667, 0.6667, 0.4867], ["C", 0.8333, 0.0, 0.4867], ["C", 0.6667, 0.1667, 0.4867], ["C", 0.8333, 0.5, 0.4867], ["C", 0.0, 0.8333, 0.4867], ["C", 0.0, 0.3333, 0.4867], ["Si", 0.1667, 0.6667, 0.4444], ["Si", 0.3333, 0.0, 0.4444], ["Si", 0.1667, 0.1667, 0.4444], ["Si", 0.3333, 0.5, 0.4444], ["Si", 0.5, 0.8333, 0.4444], ["Si", 0.5, 0.3333, 0.4444], ["Si", 0.6667, 0.6667, 0.4444], ["Si", 0.8333, 0.0, 0.4444], ["Si", 0.6667, 0.1667, 0.4444], ["Si", 0.8333, 0.5, 0.4444], ["Si", 0.0, 0.8333, 0.4444], ["Si", 0.0, 0.3333, 0.4444], ["C", 1.0, 0.5, 0.4304], ["C", 0.1667, 0.8333, 0.4304], ["C", 0.0, 0.0, 0.4304], ["C", 0.1667, 0.3333, 0.4304], ["C", 0.3333, 0.6667, 0.4304], ["C", 0.3333, 0.1667, 0.4304], ["C", 0.5, 0.5, 0.4304], ["C", 0.6667, 0.8333, 0.4304], ["C", 0.5, 1.0, 0.4304], ["C", 0.6667, 0.3333, 0.4304], ["C", 0.8333, 0.6667, 0.4304], ["C", 0.8333, 0.1667, 0.4304], ["Si", 1.0, 0.5, 0.388], ["Si", 0.1667, 0.8333, 0.388], ["Si", 0.0, 0.0, 0.388], ["Si", 0.1667, 0.3333, 0.388], ["Si", 0.3333, 0.6667, 0.388], ["Si", 0.3333, 0.1667, 0.388], ["Si", 0.5, 0.5, 0.388], ["Si", 0.6667, 0.8333, 0.388], ["Si", 0.5, 1.0, 0.388], ["Si", 0.6667, 0.3333, 0.388], ["Si", 0.8333, 0.6667, 0.388], ["Si", 0.8333, 0.1667, 0.388], ["C", 0.1667, 0.6667, 0.3739], ["C", 0.3333, 0.0, 0.3739], ["C", 0.1667, 0.1667, 0.3739], ["C", 0.3333, 0.5, 0.3739], ["C", 0.5, 0.8333, 0.3739], ["C", 0.5, 0.3333, 0.3739], ["C", 0.6667, 0.6667, 0.3739], ["C", 0.8333, 0.0, 0.3739], ["C", 0.6667, 0.1667, 0.3739], ["C", 0.8333, 0.5, 0.3739], ["C", 0.0, 0.8333, 0.3739], ["C", 0.0, 0.3333, 0.3739], ["H", 0.1667, 0.6667, 0.35], ["H", 0.3333, 0.0, 0.35], ["H", 0.1667, 0.1667, 0.35], ["H", 0.3333, 0.5, 0.35], ["H", 0.5, 0.8333, 0.35], ["H", 0.5, 0.3333, 0.35], ["H", 0.6667, 0.6667, 0.35], ["H", 0.8333, 0.0, 0.35], ["H", 0.6667, 0.1667, 0.35], ["H", 0.8333, 0.5, 0.35], ["H", 0.0, 0.8333, 0.35], ["H", 0.0, 0.3333, 0.35], ["Si", 0.0023, 0.5038, 0.0012], ["Si", 0.1708, 0.836, 0.0004], ["Si", 0.0028, 0.0032, 0.0009], ["Si", 0.1687, 0.3334, 0.9997], ["Si", 0.3343, 0.6686, 0.0], ["Si", 0.3337, 0.1669, 0.9994], ["Si", 0.5048, 0.5019, 0.9986], ["Si", 0.6701, 0.8322, 0.9979], ["Si", 0.5015, 0.0024, 0.9983], ["Si", 0.6695, 0.3333, 0.999], ["Si", 0.8363, 0.6675, 0.0005], ["Si", 0.8376, 0.1672, 0.9998], ["C", 0.1695, 0.6686, 0.0149], ["C", 0.3366, 0.0018, 0.0139], ["C", 0.1692, 0.1681, 0.0146], ["C", 0.3364, 0.501, 0.0132], ["C", 0.5038, 0.8356, 0.0122], ["C", 0.5021, 0.3343, 0.0128], ["C", 0.67, 0.6675, 0.0133], ["C", 0.8335, 0.9996, 0.0137], ["C", 0.67, 0.1662, 0.013], ["C", 0.834, 0.5009, 0.0143], ["C", 0.0017, 0.8352, 0.0138], ["C", 0.0016, 0.3353, 0.0135], ["Si", 0.1674, 0.6671, 0.0566], ["Si", 0.3339, 0.0001, 0.0561], ["Si", 0.1674, 0.1671, 0.0564], ["Si", 0.3337, 0.4996, 0.0559], ["Si", 0.501, 0.8341, 0.0555], ["Si", 0.5001, 0.3335, 0.0556], ["Si", 0.6672, 0.6666, 0.056], ["Si", 0.8325, 0.9996, 0.0562], ["Si", 0.6672, 0.1661, 0.0559], ["Si", 0.8329, 0.5, 0.0564], ["Si", 0.0001, 0.8337, 0.0564], ["Si", 0.0001, 0.3336, 0.0562], ["C", 0.1667, 0.5, 0.0703], ["C", 0.3333, 0.8333, 0.0703], ["C", 0.1667, 1.0, 0.0703], ["C", 0.3333, 0.3333, 0.0703], ["C", 0.5, 0.6667, 0.0703], ["C", 0.5, 0.1667, 0.0703], ["C", 0.6667, 0.5, 0.0703], ["C", 0.8333, 0.8333, 0.0703], ["C", 0.6667, 1.0, 0.0703], ["C", 0.8333, 0.3333, 0.0703], ["C", 0.0, 0.6667, 0.0703], ["C", 0.0, 0.1667, 0.0703], ["Si", 0.1667, 0.5, 0.1127], ["Si", 0.3333, 0.8333, 0.1127], ["Si", 0.1667, 1.0, 0.1127], ["Si", 0.3333, 0.3333, 0.1127], ["Si", 0.5, 0.6667, 0.1127], ["Si", 0.5, 0.1667, 0.1127], ["Si", 0.6667, 0.5, 0.1127], ["Si", 0.8333, 0.8333, 0.1127], ["Si", 0.6667, 1.0, 0.1127], ["Si", 0.8333, 0.3333, 0.1127], ["Si", 0.0, 0.6667, 0.1127], ["Si", 0.0, 0.1667, 0.1127], ["C", 0.1667, 0.6667, 0.1269], ["C", 0.3333, 0.0, 0.1269], ["C", 0.1667, 0.1667, 0.1269], ["C", 0.3333, 0.5, 0.1269], ["C", 0.5, 0.8333, 0.1269], ["C", 0.5, 0.3333, 0.1269], ["C", 0.6667, 0.6667, 0.1269], ["C", 0.8333, 0.0, 0.1269], ["C", 0.6667, 0.1667, 0.1269], ["C", 0.8333, 0.5, 0.1269], ["C", 0.0, 0.8333, 0.1269], ["C", 0.0, 0.3333, 0.1269], ["Si", 0.1667, 0.6667, 0.1691], ["Si", 0.3333, 0.0, 0.1691], ["Si", 0.1667, 0.1667, 0.1691], ["Si", 0.3333, 0.5, 0.1691], ["Si", 0.5, 0.8333, 0.1691], ["Si", 0.5, 0.3333, 0.1691], ["Si", 0.6667, 0.6667, 0.1691], ["Si", 0.8333, 0.0, 0.1691], ["Si", 0.6667, 0.1667, 0.1691], ["Si", 0.8333, 0.5, 0.1691], ["Si", 0.0, 0.8333, 0.1691], ["Si", 0.0, 0.3333, 0.1691], ["C", 1.0, 0.5, 0.1831], ["C", 0.1667, 0.8333, 0.1831], ["C", 0.0, 0.0, 0.1831], ["C", 0.1667, 0.3333, 0.1831], ["C", 0.3333, 0.6667, 0.1831], ["C", 0.3333, 0.1667, 0.1831], ["C", 0.5, 0.5, 0.1831], ["C", 0.6667, 0.8333, 0.1831], ["C", 0.5, 1.0, 0.1831], ["C", 0.6667, 0.3333, 0.1831], ["C", 0.8333, 0.6667, 0.1831], ["C", 0.8333, 0.1667, 0.1831], ["Si", 1.0, 0.5, 0.2255], ["Si", 0.1667, 0.8333, 0.2255], ["Si", 0.0, 0.0, 0.2255], ["Si", 0.1667, 0.3333, 0.2255], ["Si", 0.3333, 0.6667, 0.2255], ["Si", 0.3333, 0.1667, 0.2255], ["Si", 0.5, 0.5, 0.2255], ["Si", 0.6667, 0.8333, 0.2255], ["Si", 0.5, 1.0, 0.2255], ["Si", 0.6667, 0.3333, 0.2255], ["Si", 0.8333, 0.6667, 0.2255], ["Si", 0.8333, 0.1667, 0.2255], ["C", 0.1667, 0.6667, 0.2396], ["C", 0.3333, 0.0, 0.2396], ["C", 0.1667, 0.1667, 0.2396], ["C", 0.3333, 0.5, 0.2396], ["C", 0.5, 0.8333, 0.2396], ["C", 0.5, 0.3333, 0.2396], ["C", 0.6667, 0.6667, 0.2396], ["C", 0.8333, 0.0, 0.2396], ["C", 0.6667, 0.1667, 0.2396], ["C", 0.8333, 0.5, 0.2396], ["C", 0.0, 0.8333, 0.2396], ["C", 0.0, 0.3333, 0.2396], ["H", 0.1667, 0.6667, 0.2636], ["H", 0.3333, 0.0, 0.2636], ["H", 0.1667, 0.1667, 0.2636], ["H", 0.3333, 0.5, 0.2636], ["H", 0.5, 0.8333, 0.2636], ["H", 0.5, 0.3333, 0.2636], ["H", 0.6667, 0.6667, 0.2636], ["H", 0.8333, 0.0, 0.2636], ["H", 0.6667, 0.1667, 0.2636], ["H", 0.8333, 0.5, 0.2636], ["H", 0.0, 0.8333, 0.2636], ["H", 0.0, 0.3333, 0.2636], ["N", 0.0213, 0.3937, 0.7746], ["O", 0.0044, 0.6578, 0.9147], ["O", 0.3569, 0.4719, 0.7719], ["O", 0.72, 0.144, 0.7902], ["O", 0.21, 0.8576, 0.7195], ["O", 0.755, 0.5527, 0.8879], ["Zr", 0.1484, 0.2834, 0.7675], ["O", 0.1387, 0.9219, 0.7937], ["O", 0.6725, 0.3308, 0.6495], ["O", 0.6147, 0.849, 0.7834], ["O", 0.0152, 0.1396, 0.913], ["O", 0.209, 0.6847, 0.788], ["Zr", 0.695, 0.7012, 0.928], ["O", 0.6044, 0.7374, 0.7069], ["O", 0.0015, 0.2, 0.7324], ["Si", 0.6632, 0.9857, 0.8068], ["Zr", 0.4309, 0.5631, 0.7289], ["O", 0.8539, 0.4754, 0.8156], ["Si", 0.8814, 0.5117, 0.8955], ["Zr", 0.6524, 0.2928, 0.8069], ["O", 0.5009, 0.0134, 0.6502], ["O", 0.7981, 0.0017, 0.8261], ["O", 0.2208, 0.7328, 0.8402], ["Zr", 0.6785, 0.1847, 0.9319], ["O", 0.9809, 0.7938, 0.8463], ["Zr", 0.545, 0.3629, 0.6787], ["O", 0.3167, 0.6517, 0.6511], ["Zr", 0.7419, 0.8774, 0.7422], ["Zr", 0.1766, 0.5143, 0.6794], ["N", 0.9668, 0.6713, 0.7558], ["N", 0.1606, 0.8278, 0.9619], ["O", 0.3565, 0.3292, 0.8597], ["O", 0.0533, 0.0547, 0.8592], ["Zr", 0.0614, 0.893, 0.7472], ["O", 0.7715, 0.2497, 0.6977], ["Zr", 0.3064, 0.8913, 0.8048], ["O", 0.3291, 0.878, 0.8978], ["O", 0.5001, 0.0159, 0.9612], ["Zr", 0.7966, 0.7993, 0.6765], ["N", 0.6839, 0.3377, 0.7575], ["O", 0.8157, 0.1473, 0.6494], ["O", 0.2488, 0.4022, 0.7068], ["Zr", 0.669, 0.0349, 0.6817], ["O", 0.6031, 0.4671, 0.8161], ["Si", 0.0125, 0.1676, 0.9485], ["O", 0.1761, 0.8467, 0.6498], ["Zr", 0.3142, 0.0052, 0.9342], ["O", 0.5188, 0.9561, 0.826], ["Zr", 0.0956, 0.5825, 0.75], ["O", 0.8574, 0.1662, 0.9611], ["Zr", 0.5541, 0.6207, 0.801], ["O", 0.4588, 0.1704, 0.7045], ["O", 0.1466, 0.3248, 0.6532], ["O", 0.4976, 0.1559, 0.91], ["Zr", 0.7974, 0.5962, 0.8416], ["O", 0.8558, 0.67, 0.9617], ["O", 0.9947, 0.4658, 0.7108], ["Si", 0.0093, 0.0033, 0.8944], ["O", 0.9192, 0.9464, 0.7701], ["O", 0.5125, 0.5179, 0.9616], ["Zr", 0.516, 0.0425, 0.8723], ["O", 0.6639, 0.8448, 0.6505], ["O", 0.6371, 0.6492, 0.7569], ["O", 0.3296, 0.6636, 0.9635], ["O", 0.6905, 0.0349, 0.7338], ["O", 0.0014, 0.0236, 0.9644], ["Zr", 0.0749, 0.5283, 0.82], ["Zr", 0.3274, 0.5107, 0.9393], ["O", 0.6634, 0.0487, 0.8982], ["O", 0.1421, 0.0388, 0.6997], ["O", 0.506, 0.4905, 0.6516], ["O", 0.8531, 0.8582, 0.9024], ["O", 0.1258, 0.1723, 0.806], ["O", 0.3248, 0.153, 0.963], ["O", 0.1388, 0.9687, 0.9046], ["Zr", 0.1448, 0.7985, 0.8737], ["O", 0.2267, 0.4998, 0.9023], ["Si", 0.3568, 0.8488, 0.7296], ["O", 0.8707, 0.7976, 0.7202], ["Si", 0.0134, 0.6754, 0.9511], ["N", 0.3045, 0.6689, 0.7275], ["O", 0.9781, 0.5578, 0.8648], ["Zr", 0.3067, 0.9905, 0.6791], ["N", 0.9871, 0.4818, 0.6551], ["O", 0.3501, 0.1727, 0.6514], ["O", 0.4272, 0.1783, 0.7977], ["O", 0.833, 0.6821, 0.6483], ["Si", 0.8603, 0.422, 0.6834], ["Zr", 0.9472, 0.9433, 0.8186], ["O", 0.1666, 0.4345, 0.8383], ["O", 0.9785, 0.9891, 0.6512], ["Zr", 0.8192, 0.2446, 0.746], ["Zr", 0.7582, 0.5548, 0.7394], ["O", 0.8396, 0.9975, 0.6965], ["O", 0.471, 0.6496, 0.8372], ["N", 0.7599, 0.4959, 0.6962], ["N", 0.158, 0.323, 0.9609], ["O", 0.2394, 0.1589, 0.7517], ["O", 0.5098, 0.6077, 0.9066], ["O", 0.6149, 0.2294, 0.8493], ["O", 0.6807, 0.8193, 0.9611], ["O", 0.399, 0.9484, 0.7603], ["Zr", 0.337, 0.5029, 0.8663], ["Zr", 0.4479, 0.2188, 0.7472], ["O", 0.5059, 0.4133, 0.7238], ["O", 0.2959, 0.9978, 0.8476], ["O", 0.0025, 0.5288, 0.9646], ["O", 0.8332, 0.3608, 0.9101], ["Zr", 0.0581, 0.1536, 0.6889], ["Zr", 0.2808, 0.1701, 0.8321], ["O", 0.6788, 0.326, 0.9632], ["O", 0.4545, 0.9273, 0.7004], ["O", 0.7655, 0.7375, 0.8161]]}, "definitions": "The barrier for holes is the channel's valence edge less the insulator's, and that for electrons is the insulator's conduction edge less the channel's. By our own rule, the glass's valence edge passes over one filled level for every 20 anions, which in oxides usually puts it 0.2 to 0.7 eV under the highest, and with nitrogen can put it further. Its conduction edge passes over up to as many empty levels that are spread over fewer than ten atoms.", "run_times": ["r²SCAN and HSE06 on the channel's crystal (8 atoms): 8 s on 16 vCPUs (Intel Xeon).", "melt, quench and vibrations of the glass with PET-MAD, 6 runs (102 atoms): 1,343 to 1,429 s each on 4 vCPUs (AMD EPYC).", "r²SCAN relaxation of the glass in the DFT code, 6 runs (102 atoms): 193 to 798 s each on 16 vCPUs (AMD EPYC, Intel Xeon).", "levels of the glass in the DFT code, once with HSE06 and twice with dielectric-dependent PBE0, 6 runs (102 atoms): 221 to 523 s each on 16 vCPUs (AMD EPYC, Intel Xeon).", "melt and quench of the insulator on the channel with PET-MAD, 10 runs (281 atoms): 931 to 1,054 s each on 16 vCPUs (AMD EPYC, Intel Xeon).", "r²SCAN relaxation of the stack in the DFT code, 10 runs (377 atoms): 190 to 599 s each on 16 vCPUs (Intel Xeon)."]}